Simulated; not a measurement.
{"formula": "Mn2Co4Sn2C", "space_group": "I4/mmm", "property": "relaxed structure and formation energy", "method": {"name": "r²SCAN", "program": "dft", "known_error": "On magnetic metals in our tests, it missed measured formation enthalpies by 0.08 eV per atom and volumes by 2% on average. Its competing phases and elements may have used any of our builds. Put on one zero, their energies agreed within 0.13 meV per atom in nine of ten, but about one magnetic run in fifty ended in another state."}, "notes": ["A learned potential took the relaxation's first steps, and DFT finished it. No distortion of lower symmetry was looked for, except any that an order of spins or orbitals brings, so the crystal may be unstable against one.", "The values with spin–orbit coupling rest on a further run, with no atom moved and the spins started along c. All the others leave it out.", "The hull is built from a list of measured and predicted phases of these elements, in the same method. Most of those were relaxed by a learned potential and then loosely by DFT, which in a few left the potential's cell as it was.", "In our tests the cohesive energies of 22 transition metals missed by 0.4 eV per atom on average, and a compound carries its elements' errors in proportion.", "The states at the Fermi level are averaged over about 0.1 eV.", "Our list of phases has no other structure of this formula, so none was compared.", "r²SCAN puts the magnetic metals Cr, Fe and Co too low in energy beside many of their compounds, so one that has been made can seem unstable, most of all where that element is among its competing phases. In our tests, the formation energies of CoSb, Co₂P, Zr₂Co, HfCo₂, FeGe, FeSi and Cr₃Si lay about 0.1 to 0.2 eV per atom above measured ones, but those of Pt's alloys with Cr or Fe (CrPt₃, FePt, FePt₃ and Fe₃Pt) lay about as far below. r²SCAN puts grey tin, the reference for Sn, about 0.1 eV per atom too far below white tin, the metal (against the real difference in Mehl et al., arXiv:2010.07168). So a metal's formation energy can be about 0.1 eV too high for each Sn atom, as our fit to measured intermetallics also finds, with a wide scatter. That changes its energy above the hull only where elemental Sn is a competing phase.", "r²SCAN can give a metal moments that are too large, or that the real one lacks, and can choose the wrong order."], "caution": "Some of these results are doubtful; see the notes after them.", "structure": {"cell": {"a": 5.678, "c": 7.011}, "sites": [["Mn", "4e", 0, 0, 0.291], ["Co", "8h", 0.2388, 0.2388, 0], ["Sn", "4d", 0, 0.5, 0.25], ["C", "2a", 0, 0, 0]], "relaxed_in": "r²SCAN", "before_relaxation": {"source": "a calculated one from the Alexandria database", "space_group": "I4/mmm", "cell": {"a": 5.615, "c": 7.176}, "sites": [["Mn", "4e", 0, 0, 0.2787], ["Co", "8h", 0.2429, 0.2429, 0], ["Sn", "4d", 0, 0.5, 0.25], ["C", "2a", 0, 0, 0]]}}, "values": {"formation_energy_eV_per_atom": -0.016, "energy_above_hull_meV_per_atom": 101, "cohesive_energy_eV_per_atom": 4.4, "band_gap_eV": 0.0, "states_at_fermi_level_per_eV_per_atom": 0.52, "unenhanced_sommerfeld_coefficient_mJ_per_K2_per_mol_of_atoms": 1.22, "density_g_per_cm3": 8.74, "volume_Å3_per_atom": 12.56, "magnetic_order": "antiferromagnetic", "kind_of_order_is_decided_in_this_method": false, "net_moment_μB_per_formula_unit": 0.0, "formation_energy_with_spin_orbit_eV_per_atom": -0.015, "band_gap_with_spin_orbit_eV": 0.0, "states_at_fermi_level_with_spin_orbit_per_eV_per_atom": 0.51, "dimensions_of_bonding": 3, "is_polar": false, "nearest_neighbours_Å": {"Co–C": 1.92, "Mn–C": 2.04, "Co–Sn": 2.67}, "neighbours": {"Mn": "1 C at 2.04 Å, 8 Co (4 at 2.56 and 4 at 2.80 Å), 4 Sn at 2.85 Å and 1 Mn at 2.93 Å", "Co": "1 C at 1.92 Å, 4 Mn (2 at 2.56 and 2 at 2.80 Å), 4 Sn at 2.67 Å and 2 Co at 2.71 Å", "Sn": "8 Co at 2.67 Å and 4 Mn at 2.85 Å [cuboctahedron]", "C": "4 Co at 1.92 Å and 2 Mn at 2.04 Å [CCo₄Mn₂ octahedron]"}, "shortest_distances_of_other_pairs_Å": {"Sn–Sn": 3.51}, "lowest_mixture_of_other_formulas": [{"formula": "Co2MnSn", "space_group": "Fm-3m", "share_of_atoms": 0.889, "formation_energy_eV_per_atom": -0.132, "structure_is_from": "the Materials Project"}, {"formula": "C", "share_of_atoms": 0.111}], "energy_above_that_mixture_meV_per_atom": 101}, "notes_on_the_results": {"notes": ["The formation energy is relative to antiferromagnetic δ-Mn (lower in r²SCAN than its usual form), ferromagnetic fcc Co (lower in r²SCAN than its usual form), grey Sn and graphite.", "The magnetic order is undecided, since the lowest states are too close to rank with confidence."]}, "run_times": {"relaxation_and_ground_state": ["The learned potential PET-OMat, first guess at the structure, which DFT may not use (9 atoms): 8 s on 4 vCPUs (AMD EPYC).", "r²SCAN single point, 11 runs (9 atoms, spin-polarised): from 15 s to 54 s (both of those: 384 k-points, light settings) on 4 vCPUs, summing to 5.0 min.", "r²SCAN single point, 16 runs (spin-polarised): from 6 s to 30 s (both of those: 18 atoms, 192 k-points, light settings) on 16 vCPUs, summing to 3.6 min.", "r²SCAN relaxation, 4 runs (spin-polarised): from 9 s (9 atoms, 7×7×7 k-mesh, 8 steps) to 34 s (18 atoms, 192 k-points, 10 steps) on 16 vCPUs, summing to 82 s.", "r²SCAN single point with band energies (18 atoms, 360 k-points, bands at 113 k-points, spin-polarised): 27 s on 16 vCPUs (AMD EPYC).", "r²SCAN single point with density of states (18 atoms, 100 k-points, 800-point k-mesh for the density of states, spin-polarised): 17 s on 16 vCPUs (AMD EPYC).", "r²SCAN+SOC single point with density of states (18 atoms, 100 k-points, 800-point k-mesh for the density of states): 58 s on 16 vCPUs (AMD EPYC).", "Together these used 2.1 vCPU-hours."]}}